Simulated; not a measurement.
{"formula": "VFeCoSi", "space_group": "F-43m", "property": "magnetic moments under pressure", "method": {"name": "r²SCAN, from cells of slightly less and more volume with the shape and atoms relaxed, at 0 K", "program": "dft", "known_error": "In our tests of r²SCAN on three strongly magnetic metals, the net moment's fall with pressure was within 12% of the measured one in two of them, but three times too small in YFe₂, and in 29 crystals whose d ln m/d ln V was 1 or more, another meta-GGA found no magnetic order in half, and typically differed by a factor of two in the rest."}, "notes": ["The remaining notes are on the crystal's structure and ground state.", "r²SCAN puts the magnetic metals Cr, Fe and Co too low in energy beside many of their compounds, so one that has been made can seem unstable, most of all where that element is among its competing phases.", "r²SCAN can give a metal moments that are too large, or that the real one lacks, and can choose the wrong order."], "caution": "Some of these results are doubtful; see the notes after them.", "values": {"log_moment_slope_with_log_volume": null, "hydrostatic_bulk_modulus_GPa": 242}, "structure": {"cell": {"a": 5.616}, "sites": [["V", "4a", 0, 0, 0], ["Fe", "4c", 0.25, 0.25, 0.25], ["Co", "4d", 0.75, 0.75, 0.75], ["Si", "4b", 0.5, 0.5, 0.5]], "relaxed_in": "r²SCAN", "starting_structure": "a calculated one from the Materials Project"}, "ground_state": {"method": "r²SCAN", "program": "dft", "energy_above_hull_meV_per_atom": 33, "magnetic_order": "ferromagnetic"}, "notes_on_the_results": {"notes": ["With 2% less and more volume (steps of 0.02 in ln V), and the shape and atoms relaxed, in the same magnetic order, the pressure changes by +5.07 and −4.59 GPa, which is a bulk modulus of 242 GPa.", "The integral of the spin density's size, which is 0.62 μB per atom, changes by −1.70% when squeezed and by +2.94% when stretched. Those make no single slope, as where the spin state changes. The squeezed side alone gives a d ln m/d ln V of 0.85 and the stretched side 1.47, and neither counts as a result."]}, "run_times": {"this_property": ["r²SCAN relaxation in a fixed cell, 3 runs (4 atoms, 17×17×17 k-mesh, spin-polarised, 1 step): 8 to 18 s each on 16 vCPUs (Intel Xeon), summing to 36 s."]}}